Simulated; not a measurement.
{"formula": "Zr2SeS3", "space_group": "C2/m", "property": "point defect", "of": {"defect": "F on Se's site"}, "method": {"name": "r²SCAN+rVV10 supercell at one k-point, searched from several starting structures in PBEsol, corrected for its size, and set against HSE06's band edges", "program": "VASP 6.6.1, with our DFT code for the band edges and the permittivity, and pydefect 0.10.1 for the correction"}, "notes": ["Charges from +1 to −1 were calculated, in a supercell of 48 atoms whose images lie 9.8 Å apart. There, at one mean-value k-point, away from Γ, VASP relaxed ten defect structures with PBEsol, and then, with r²SCAN+rVV10, the best at each charge that the defect held. A relaxation stops, often at its first step in the second functional, once it is predicted to gain under 4 meV more in the first or 8 meV in the second, and that gain is counted. One that runs out of steps may have up to 50 meV left. The size correction (after Kumagai and Oba) uses a static permittivity of 5 to 46 by axis.", "Only the nearest neighbours are listed, so longer bonds may be left out."], "caution": "Some of these results are doubtful; see the notes after them.", "values": {"host_band_gap_eV": 1.34, "stable_charges": [1, 0], "transition_levels": [{"charges": "+1/0", "above_valence_band_eV": 1.33, "below_conduction_band_eV": 0.01, "kind": "shallow donor"}], "formation_energy_with_fermi_level_at_valence_band_top_eV": {"+1": -0.51, "0": 0.82}, "formation_energy_with_fermi_level_in_mid_gap_eV": 0.16, "growth_for_these_energies": {"favours_the_defect": "most", "chemical_potentials_from_elements_at_0_K_eV": {"F": -4.41, "Se": -0.96}, "in_equilibrium_with": ["the phases into which the crystal would decompose, in its place", "solid ZrS₂ from the Materials Project", "solid ZrSe₂ from the Materials Project", "solid ZrF₄ from the Materials Project", "solid Zr₅S₈ (structure by analogy)"]}}, "structure": {"cell": {"a": 16.075, "b": 3.707, "c": 12.832, "beta": 130.54}, "sites": [["Zr", "4i", 0.2457, 0, 0.1206], ["Zr", "4i", 0.2528, 0, 0.626], ["Se", "4i", 0.1209, 0, 0.6865], ["S", "4i", 0.1314, 0, 0.1949], ["S", "4i", 0.3677, 0, 0.0549], ["S", "4i", 0.3662, 0, 0.5518]], "relaxed_in": "r²SCAN+rVV10", "starting_structure": "a calculated one from the Alexandria database"}, "ground_state": {"method": "r²SCAN+rVV10", "program": "our DFT code", "energy_above_hull_meV_per_atom": 10, "magnetic_order": "none"}, "notes_on_the_results": {"notes": ["Aligned by the mean electrostatic potential, HSE06's valence-band top lies 0.24 eV below r²SCAN+rVV10's, and its conduction-band bottom 0.18 eV above r²SCAN+rVV10's, whose gap is 0.92 eV with the supercell's settings. Unless it is said below, a deep level stays put while those edges move, so its depth changes by that edge's shift.", "The level (+1/0) is shallow: no deeper state of its electron was found by a search that began in PBEsol, and a hydrogen-like model with a calculated band mass of 0.51 free-electron masses binds it by roughly 0.014 eV.", "At a charge of +1, it has 3 Zr at 2.32 to 2.38 Å, where Se had 3 Zr at 2.69 Å, and lies 0.9 Å off the site.", "These energies put the crystal 10 meV per atom above its competing phases of other formulas, which is within the functional's error, so it is taken as level with them, which narrows the chemical potentials' range or fixes them.", "At a charge of −1 the extra electrons spread widely from each of the search's usual starting structures that settled in PBEsol, whose conduction band lies too low. So four distorted starting structures were relaxed again at a k-point where that band lies 0.28 eV higher. None gave a settled structure with those electrons localised in the gap. A DX centre isn't ruled out.", "F₂ is taken as no richer than at 1000 K and 1 bar, and all else is at 0 K. With the Fermi level less than 0.51 eV above the valence-band top its energy is below zero, so it would form until it had pushed the Fermi level back.", "The remaining notes are on the crystal's structure and ground state.", "At its size, the gap in r²SCAN+rVV10 is typically 20 to 40% too narrow, by our tests, and can be under half the real one."], "on_the_method": {"known_error": "Twenty donors' levels were 0.15 eV from measured ones on average, but the seven deeper than 0.1 eV were 0.4 off and the worst 1.4; formation energies were 0.5 eV off for Schottky and Frenkel pairs, nearly all in halides, and a like calculation of neutral oxygen vacancies was 0.8 eV off."}}, "run_times": {"this_property": ["Our DFT code, r²SCAN single point, 2 runs (12 atoms): 14 s (36 k-points) and 24 s (135 k-points) on 4 vCPUs (AMD EPYC).", "Our DFT code, r²SCAN single point with band energies, 2 runs (12 atoms, 80 k-points): 9 s (bands at 69 k-points) and 15 s (bands at 157 k-points) on 16 vCPUs (AMD EPYC).", "Our DFT code, HSE06 single point with band energies (12 atoms, 60 k-points, bands at 4 k-points): 2.8 min on 16 vCPUs (AMD EPYC).", "Our DFT code, r²SCAN single point with band energies (12 atoms, 81 k-points, bands at 4 k-points): 12 s on 4 vCPUs (AMD EPYC).", "Our DFT code, r²SCAN DFPT Γ-point phonons, permittivity and Born charges with their ground state (12 atoms, 80 k-points, 320-point k-mesh for the density and further k-points of its own for the field's response): 2.5 min on 16 vCPUs (AMD EPYC).", "pydefect, finite-size charge corrections, 9 runs: 2 to 3 s each on 4 vCPUs (AMD EPYC), summing to 26 s.", "Its runs, timed or not, include those on the perfect crystal, and any on an element, but not those behind its hull of competing phases."]}}